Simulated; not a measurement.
{"formula": "Li7N2I", "space_group": "R3m", "property": "refractive index and optical absorption", "method": {"name": "r²SCAN by independent particles, moved to HSE06's gap, without excitons, local fields, phonons or spin–orbit coupling", "program": "dft", "known_error": "In our tests on 54 crystals with direct gaps over 1.2 eV, it missed the refractive index measured below the gap by 3% on average, while Abbe numbers were about a quarter too high, and absorption near the edge was often only half the measured."}, "notes": ["If p, d or f levels of I form a band edge, spin–orbit coupling mixes them, which can brighten a weak or forbidden transition, though not one that parity forbids.", "The onsets share the error of HSE06's gap. In our tests on 150 semiconductors to which it gave 1 to 4 eV, HSE06 missed the measured gap by 0.3 eV on average, and was up to about 1 eV too narrow in ionic ones.", "The remaining notes are on the crystal's structure and ground state.", "The gap in r²SCAN is typically 20 to 30% too narrow, by our tests."], "structure": {"cell": {"a": 7.303, "c": 17.877}, "sites": [["Li", "3a", 0, 0, 0], ["Li", "3a", 0, 0, 0.1153], ["Li", "9b", 0.1154, 0.8846, 0.4137], ["Li", "9b", 0.1416, 0.8584, 0.1784], ["Li", "9b", 0.1721, 0.8279, 0.7266], ["Li", "9b", 0.2128, 0.7872, 0.9629], ["N", "3a", 0, 0, 0.2277], ["N", "9b", 0.154, 0.846, 0.0646], ["I", "3a", 0, 0, 0.6015], ["I", "3a", 0, 0, 0.8413]], "relaxed_in": "r²SCAN", "starting_structure": "a calculated one from the Materials Project"}, "values": {"refractive_index_at_long_wavelengths": 2.09, "electronic_permittivity": 4.36, "refractive_index_at_589_nm": 2.21, "refractive_index_at_589_nm_by_polarisation": {"across c": 2.2, "along c": 2.23}, "birefringence_at_long_wavelengths": 0.028, "birefringence_at_589_nm": 0.033, "abbe_number": 11, "onset_of_direct_absorption_at_1_per_μm_eV": 3.03, "onset_above_band_gap_eV": 0.15, "onset_of_direct_absorption_at_10_per_μm_eV": 3.79, "direct_absorption_at_589_nm_per_μm": 0, "efficiency_of_an_ideal_solar_cell_0.5_μm_thick_by_direct_absorption_percent": 3.9}, "ground_state": {"method": "r²SCAN", "program": "dft", "energy_above_hull_meV_per_atom": 1, "magnetic_order": "none"}, "notes_on_the_results": {"notes": ["Every transition is moved up by 0.51 eV, which makes the least direct gap 2.93 eV, as in HSE06. The band gap in HSE06 is 2.88 eV, and without phonons nothing is absorbed between the two.", "The transition across r²SCAN's least direct gap, at Γ, is weak: its Kane energy 2|p|²/m is 0.48 eV, as a mean over polarisations (0.00 across c and 1.4 along c). The first transition at that point whose mean Kane energy is 1 eV or more lies 0.06 eV higher.", "The polarisations' onsets lie close together: their spread, from where one reaches 1 per μm to where all do, is 0.03 eV.", "Up to 10 eV, the mean ε₂, smoothed by 0.1 eV, has peaks of 6.8 at 4.7 eV, 5.2 at 7.2 eV and 4.3 at 8.5 eV.", "Sunlight (AM1.5G) offers 2.5 mA/cm² above the band gap of 2.88 eV, of which a film 500 nm thick on a mirror, with no reflection at its front, absorbs 1.7. With only the radiative loss of a perfect absorber with that gap, a film's efficiency would be 3.9%.", "The remaining notes are on the crystal's structure and ground state.", "The crystal's relaxation began in space group Cm with 20 atoms in the primitive cell, and ended within 0.03 Å of the higher symmetry of space group R3m."]}, "run_times": {"this_property": ["HSE06 single point with band energies (20 atoms, 48 k-points, bands at 5 k-points): 35 s on 16 vCPUs (AMD EPYC).", "r²SCAN single point with independent-particle optics (20 atoms, 4×4×4 k-mesh, 108 bands, k·p interpolation between the k-points): 71 s on 4 vCPUs (Intel Xeon).", "r²SCAN single point with independent-particle optics (20 atoms, 4×4×4 k-mesh, 1 k-point for the optics, 29 empty bands): 22 s on 4 vCPUs (AMD EPYC).", "Together these used 16 vCPU-minutes."]}}